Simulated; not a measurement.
{"reaction": "GeH3(vinyl) → GeH3 + vinyl", "what": "Loss of vinyl from vinylgermane as a radical, in the gas", "ligands": {"vinyl": "vinyl"}, "about": "Each species is calculated as one uncharged molecule in vacuum, in its lowest form found, whatever its form in a real solid, liquid or vapour. Molecules are chosen to fill series, and some have never been made.", "series": ["Loss of vinyl from MH3(vinyl) as a radical, in the gas", "Loss of X from GeH3X as a radical, in the gas", "Loss of vinyl from Ge(vinyl)Z3 as a radical, in the gas"], "method": {"program": "Our DFT code, in Gaussian basis sets, with all electrons and scalar relativity (X2C).", "structures": "Shapes, conformers and spins were searched with the learned potential OrbMol-v2. The lowest few of each spin were then relaxed in PBE0-D3(BJ), which also gave the harmonic vibrations. That used x2c-TZVPPall on C and H, and the energies' basis on other atoms.", "energies": "Single points on those structures, each with a search for lower electronic states, in x2c-TZVPPall (quadruple zeta from K on) with added diffuse functions, and with no counterpoise correction. Open shells are unrestricted, and so is a singlet where that lowers it. Each species has the spin that is lowest in ωB97M-V, which is the main method. ωB97M(2) is a double hybrid.", "CCSD(T)": "On restricted Hartree–Fock orbitals, in x2c-TZVPPall, plus MP2's change on going to x2c-QZVPPall with added diffuse functions. Hf to Hg instead have cc-pwCVTZ-PP and cc-pwCVQZ-PP, with core potentials. The valence is correlated, with any shells just under it, and the rest is frozen. It isn't extrapolated to a complete basis.", "ωB97M-V in PySCF": "A repeat in a second code, PySCF, on the same structures, in def2-TZVPPD, which has core potentials beyond Kr and otherwise no relativity.", "thermal_terms": "An ideal gas at 1 bar, of rigid rotors with PBE0-D3(BJ)'s unscaled harmonic vibrations. The entropy of modes under about 100 cm⁻¹ is damped by Grimme's formula. Only one conformer counts, so entropies and free energies of floppy molecules are rough. All the methods share these terms, and the spin–orbit shift.", "charges_and_bond_orders": "Intrinsic charges and spin populations come from our DFT code's own form of intrinsic atomic orbitals, and bond orders are Wiberg–Mayer indices in similar orbitals.", "spin_orbit_coupling": "Only degenerate radicals' first-order lowering is counted, from their PBE0 orbitals, or for a free atom from our DFT code's built-in PBE atom."}, "check_against_measurements": "This reaction counts as unchecked, as the check had too few cases like it. On 36 measured main-group bond enthalpies (nearly all to H, halogens or alkyls, and none of them to Ga or In), ωB97M-V is off by a mean of 10 kJ/mol (3.1%), and passes the marks that were set beforehand.", "check_of_the_search": "Of 139 random reactions that were searched again, with 2.5 times the effort and other random starts, 0 of 263 species and 2 of 32 saddles came out over 4 kJ/mol lower. The largest fall in a barrier was 41 kJ/mol (13%). The reaction enthalpies moved by a mean of 0.1 kJ/mol (0.04%). That leaves out 1 whose repeat hadn't ended.", "products_less_reactants": {"enthalpy_at_298_K_kJ_per_mol": {"ωB97M-V": 354.3, "PBE0-D3(BJ)": 347.0, "r²SCAN-D4": 330.0, "ωB97M(2)": 363.5, "CCSD(T)": 358.7, "ωB97M-V in PySCF": 359.1}, "agreement": "The 6 values agree on its sign. They span 33 kJ/mol, or 9% of ωB97M-V's.", "its_parts_kJ_per_mol": {"ωB97M-V electronic energy": 371.4, "spin–orbit shift": 0.0, "PBE0-D3(BJ) zero-point energy": -22.5, "heating to 298 K": 5.4}, "PBE0-D3(BJ)_entropy_at_298_K_J_per_mol_K": 164, "ωB97M-V_Gibbs_energy_at_1_bar_kJ_per_mol": {"298 K": 305, "500 K": 272, "700 K": 239}, "D3(BJ)_dispersion's_part_of_PBE0's_value_kJ_per_mol": 6.3}, "the_broken_bond_in_PBE0-D3(BJ)": {"ligand": "vinyl", "distances_Å": {"Ge–C": 1.931}, "bond_order": 0.94, "relaxed_force_constant_N_per_m": 277, "ligand's_intrinsic_charge_e": -0.22, "ligand's_Bader_charge_e": -0.39, "electronic_energy_to_part_the_unrelaxed_fragments_kJ_per_mol": 382, "their_relaxation_afterwards_kJ_per_mol": {"the rest": -1, "the ligand": -17}}, "ceilings_on_the_rate": {"method": "A rough ceiling, as no path was searched: the equilibrium constant, times the rate at which the two products would rejoin if every collision of hard spheres 5 Å across did so, and at most kT/h. A barrier to rejoining, a change of spin or the need to line up makes the real rate lower, perhaps by powers of ten. It's the forward rate alone, in the high-pressure limit, so a small molecule at a reactor's pressure can be far slower, and a surface far faster. The rates aren't checked against measurements, and an error of 10 kJ/mol changes one 8-fold at 300 °C. The methods share their entropies, whose error can be tenfold too, and isn't in the spread.", "200 °C": {"log10_of_the_rate_per_s": {"ωB97M-V": -20.6, "PBE0-D3(BJ)": -19.8, "r²SCAN-D4": -17.9, "ωB97M(2)": -21.6, "CCSD(T)": -21.1}, "spread_across_methods_in_powers_of_ten": 3.7, "in_ωB97M-V": {"set_by": "the products' parting", "ΔH_kJ_per_mol": 354, "log10_of_the_prefactor_of_exp(−ΔH/RT)_per_s": 18.6}}, "300 °C": {"log10_of_the_rate_per_s": {"ωB97M-V": -13.8, "PBE0-D3(BJ)": -13.1, "r²SCAN-D4": -11.6, "ωB97M(2)": -14.6, "CCSD(T)": -14.2}, "spread_across_methods_in_powers_of_ten": 3.0, "in_ωB97M-V": {"set_by": "the products' parting", "ΔH_kJ_per_mol": 354, "log10_of_the_prefactor_of_exp(−ΔH/RT)_per_s": 18.5}}, "400 °C": {"log10_of_the_rate_per_s": {"ωB97M-V": -9.0, "PBE0-D3(BJ)": -8.4, "r²SCAN-D4": -7.1, "ωB97M(2)": -9.7, "CCSD(T)": -9.4}, "spread_across_methods_in_powers_of_ten": 2.6, "in_ωB97M-V": {"set_by": "the products' parting", "ΔH_kJ_per_mol": 353, "log10_of_the_prefactor_of_exp(−ΔH/RT)_per_s": 18.4}}}, "species": [{"species": "GeH3(vinyl)", "name": "vinylgermane", "formula": "C2H6Ge", "spin": "singlet", "starts_relaxed": {"by the learned potential": 24, "by DFT, until clearly higher": 1}, "in_PBE0-D3(BJ)": {"bonds_to_the_centre": [{"ligand": "H", "count": 3, "distances_Å": {"Ge–H": 1.528}, "bond_order": 0.97, "relaxed_force_constant_N_per_m": 268, "ligand's_intrinsic_charge_e": -0.09}, {"ligand": "vinyl", "count": 1, "distances_Å": {"Ge–C": 1.931}, "bond_order": 0.94, "relaxed_force_constant_N_per_m": 277, "ligand's_intrinsic_charge_e": -0.22}], "angles_degrees": {"C–Ge–H": [109, 111], "H–Ge–H": [108, 109, 110]}, "centre's_charge_e": {"intrinsic": 0.5, "Bader": 1.45}, "dipole_moment_D": 0.58, "highest_filled_level_eV": -7.93, "orbital_gap_eV": 7.56, "zero_point_energy_kJ_per_mol": 171.3, "entropy_at_298_K_J_per_mol_K": 299, "strongest_harmonic_infrared_bands_[cm⁻¹,km/mol]": [[657, 72], [837, 153], [993, 36], [2140, 224], [2151, 118]], "atoms_Å": "Ge 0.000 0.000 0.000; H 1.119 -0.600 0.851; H 0.343 1.449 -0.351; H -0.125 -0.787 -1.306; C -1.721 -0.591 2.227; C -1.647 -0.083 1.003; H -2.657 -0.630 2.777; H -0.849 -0.990 2.735; H -2.550 0.305 0.538"}}, {"species": "GeH3", "name": "germanium trihydride", "formula": "H3Ge", "spin": "doublet", "⟨S²⟩_in_ωB97M-V": 0.751, "starts_relaxed": {"by the learned potential": 16, "by DFT, until clearly higher": 3}, "in_PBE0-D3(BJ)": {"bonds_to_the_centre": [{"ligand": "H", "count": 3, "distances_Å": {"Ge–H": 1.531}, "bond_order": 0.98, "relaxed_force_constant_N_per_m": 261, "ligand's_intrinsic_charge_e": -0.07}], "angles_degrees": {"H–Ge–H": [111]}, "centre's_charge_e": {"intrinsic": 0.21, "Bader": 0.98}, "centre's_intrinsic_spin_population": 0.97, "dipole_moment_D": 0.02, "highest_filled_level_eV": -6.28, "orbital_gap_eV": 3.5, "zero_point_energy_kJ_per_mol": 52.6, "entropy_at_298_K_J_per_mol_K": 230, "strongest_harmonic_infrared_bands_[cm⁻¹,km/mol]": [[697, 41], [858, 100], [2096, 14], [2142, 283]], "atoms_Å": "Ge 0.000 0.000 0.000; H -1.111 -0.764 -0.724; H 1.319 -0.076 -0.774; H -0.406 1.453 0.260"}}, {"species": "vinyl", "name": "vinyl radical", "formula": "C2H3", "smiles": "[CH]=C", "spin": "doublet", "⟨S²⟩_in_ωB97M-V": 0.762}], "run_times": ["search over shapes, conformers and spins, with the learned potential OrbMol-v2, 3 runs (4 to 9 atoms): 13 to 41 s each on 4 vCPUs (AMD EPYC, Intel Xeon).", "PBE0-D3(BJ) relaxations and vibrations, in our DFT code, 3 runs (4 to 9 atoms): 19 to 97 s each on 4 vCPUs (AMD EPYC).", "single points in four functionals, with PBE0's charges and bond orders, in our DFT code, 3 runs (4 to 9 atoms): 13 to 62 s each on 4 vCPUs (AMD EPYC).", "CCSD(T) in a triple-zeta basis, and MP2 in a quadruple-zeta one, in our DFT code (9 atoms): 24 s on 8 vCPUs (AMD EPYC).", "CCSD(T) in a triple-zeta basis, and MP2 in a quadruple-zeta one, in our DFT code, 2 runs (4 to 5 atoms): 5 to 8 s each on 4 vCPUs (AMD EPYC).", "PBE0-D3(BJ) single points of the two unrelaxed fragments, in our DFT code (4 atoms): 6 s on 4 vCPUs (AMD EPYC)."]}